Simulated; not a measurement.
{"formula": "Li4AlCr3O8", "space_group": "P2/m", "property": "refractive index and optical absorption", "method": {"name": "r²SCAN+U by independent particles, moved to HSE06's gap, without excitons, local fields, phonons or spin–orbit coupling", "program": "dft", "known_error": "We have no test on magnets, and in our tests on 54 other crystals with direct gaps over 1.2 eV, it missed the refractive index measured below the gap by 3% on average."}, "notes": ["In a magnet one shift for all transitions is crude, and those within an ion's own shell, which colour many such crystals, are missing.", "The onsets share the error of HSE06's gap. In our tests on 44 magnetic insulators of 3d metals, HSE06 missed the measured gap, mostly an edge of absorption, by 0.7 eV on average, and was usually too wide.", "The remaining notes are on the crystal's structure and ground state.", "In our tests on oxides, the gap in r²SCAN with a U missed measured ones by 0.5 eV on average, and was about as often too wide as too narrow.", "r²SCAN+U can choose the wrong magnetic order, or give one to a crystal that really has none."], "structure": {"cell": {"a": 4.974, "b": 5.764, "c": 5.053, "beta": 109.14}, "sites": [["Li", "1a", 0, 0, 0], ["Li", "1b", 0, 0.5, 0], ["Li", "2j", 0.5, 0.2469, 0], ["Al", "1g", 0.5, 0, 0.5], ["Cr", "1h", 0.5, 0.5, 0.5], ["Cr", "2k", 0, 0.2475, 0.5], ["O", "2m", 0.2536, 0, 0.7217], ["O", "2n", 0.2396, 0.5, 0.7287], ["O", "4o", 0.2651, 0.241, 0.2778]], "relaxed_in": "r²SCAN+U (U = 1 eV on Cr)", "starting_structure": "a calculated one from the Materials Project"}, "values": {"refractive_index_at_long_wavelengths": 1.94, "electronic_permittivity": 3.75, "refractive_index_at_589_nm": 1.97, "refractive_index_at_589_nm_by_polarisation": {"perpendicular to the ab plane": 1.88, "along a": 2.01, "along b": 2.01}, "birefringence_at_long_wavelengths": 0.125, "birefringence_at_589_nm": 0.137, "abbe_number": 40, "onset_of_direct_absorption_at_1_per_μm_eV": 5.27, "onset_above_band_gap_eV": 0.11, "onset_of_direct_absorption_at_10_per_μm_eV": 5.59, "direct_absorption_at_589_nm_per_μm": 0, "efficiency_of_an_ideal_solar_cell_0.5_μm_thick_by_direct_absorption_percent": 0.0}, "ground_state": {"method": "r²SCAN+U", "program": "dft", "energy_above_hull_meV_per_atom": 2, "magnetic_order": "antiferromagnetic"}, "notes_on_the_results": {"notes": ["Every transition is moved up by 1.53 eV, which makes the least direct gap 5.20 eV, as in HSE06. The band gap in HSE06 is 5.16 eV, and without phonons nothing is absorbed between the two. The calculated cell, of 32 atoms, is nearly 8 copies of a smaller one, whose bands it folds together, so the least direct gap here may be an indirect gap of that smaller cell.", "The transition across r²SCAN+U's least direct gap is forbidden or nearly so: its Kane energy 2|p|²/m is under 0.01 eV. The first transition at that point whose mean Kane energy is 1 eV or more lies 2.12 eV higher.", "Some polarisation reaches 1 per μm at 5.26 eV, and at 5.40 eV all of them do, a spread of 0.14 eV. The first polarisation lies along b and the last nearly perpendicular to the ab plane, 90° apart.", "Up to 12 eV, the mean ε₂, smoothed by 0.1 eV, has peaks of 1.3 at 5.9 eV, 6.0 at 7.9 eV and 5.5 at 8.7 eV."]}, "run_times": {"this_property": ["HSE06 single point with band energies (32 atoms, 24 k-points, bands at 8 k-points, spin-polarised): 39 s on 16 vCPUs (AMD EPYC).", "r²SCAN+U single point with independent-particle optics (32 atoms, 144 k-points, 207 bands, k·p interpolation between the k-points, spin-polarised): 2.1 min on 16 vCPUs (Intel Xeon).", "r²SCAN+U single point with independent-particle optics (32 atoms, 144 k-points, 1 k-point for the optics, 77 empty bands, spin-polarised): 54 s on 16 vCPUs (Intel Xeon).", "Together these used 58 vCPU-minutes."]}}